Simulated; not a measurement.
{"formula": "YbPtSb", "space_group": "F-43m", "property": "a calculation that gave no result", "of": {"calculation": "small strains"}, "method": {"name": "small strains, for the crystal as relaxed in r²SCAN", "program": "The DFT code for the ground state"}, "notes": ["The remaining notes are on the crystal's structure and ground state.", "r²SCAN binds trivalent Yb too weakly, by about 0.6 eV for each Yb atom beyond its usual error, and divalent YbCl₂ by 0.4, in our tests against measurement. It also puts Yb's filled 4f levels too high, which narrows the gap of a compound of divalent Yb or closes it.", "r²SCAN can give a metal moments that are too large, or that the real one lacks, and can choose the wrong order."], "caution": "The crystal's structure or ground state is in some doubt; see the notes after the results.", "structure": {"cell": {"a": 6.568}, "sites": [["Yb", "4a", 0, 0, 0], ["Pt", "4c", 0.25, 0.25, 0.25], ["Sb", "4b", 0.5, 0.5, 0.5]], "relaxed_in": "r²SCAN", "starting_structure": "a calculated one from the Materials Project"}, "ground_state": {"method": "r²SCAN", "program": "dft", "energy_above_hull_meV_per_atom": 5, "magnetic_order": "antiferromagnetic", "kind_of_order_is_decided_in_this_method": false}, "notes_on_the_results": {"notes": ["A strained cell's electrons did not reach self-consistency.", "The remaining notes are on the crystal's structure and ground state.", "The crystal lies 5 meV per atom above another structure of this formula, one built by analogy with a form of CaPtSb, in space group Pnma.", "The magnetic order is undecided, since the states that were compared may fill their orbitals differently."]}, "run_times": {"this_calculation": ["r²SCAN relaxation in a fixed cell for the elastic constants, with its SCF unconverged, 6 runs (6 atoms, 15×15×15 k-mesh, spin-polarised): 12 to 35 min each on 16 vCPUs (AMD EPYC), summing to 2.2 h.", "r²SCAN relaxation in a fixed cell for the elastic constants (6 atoms, 15×15×15 k-mesh, spin-polarised, 4 steps): 20 min on 16 vCPUs (AMD EPYC).", "Together these used 40 vCPU-hours."]}}